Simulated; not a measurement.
{"formula": "InGaCl3", "space_group": "P2_1/c", "property": "Bader charges", "method": {"name": "r²SCAN+rVV10, with Bader's analysis of the density", "program": "our DFT code", "known_error": "In our tests on over 100 crystals, our DFT code's and VASP's mean charges of an element differed by 0.01 e in the median, and by about 0.3 e at most, in perchlorates, where our DFT code's match a calculation with all the electrons."}, "notes": ["A Bader charge is not an oxidation state: in a salt it's usually smaller, and in an alloy it also counts how the atoms share the space.", "Our own script averages the atoms' charges, and gives any maximum of the density on a bond between two like atoms of a non-metal or metalloid to those atoms.", "The remaining notes are on the crystal's structure and ground state.", "The gap of a halide in r²SCAN+rVV10 is typically 25 to 35% too narrow, by our tests."], "caution": "The crystal's structure or ground state is in some doubt; see the notes after the results.", "values": {"mean_charges_e": {"In": 0.82, "Ga": 1.13, "Cl": -0.65}, "mean_basin_volumes_Å3": {"In": 30.1, "Ga": 14.7, "Cl": 32.8}}, "structure": {"cell": {"a": 6.891, "b": 8.469, "c": 11.671, "beta": 121.81}, "sites": [["In", "4e", 0.1959, 0.1219, 0.2462], ["Ga", "4e", 0.1424, 0.5974, 0.0621], ["Cl", "4e", 0.0235, 0.1796, 0.9236], ["Cl", "4e", 0.3373, 0.682, 0.9704], ["Cl", "4e", 0.4023, 0.5186, 0.2713]], "relaxed_in": "r²SCAN+rVV10", "starting_structure": "a calculated one from the Open Quantum Materials Database"}, "ground_state": {"method": "r²SCAN+rVV10", "program": "our DFT code", "energy_above_hull_meV_per_atom": 7, "magnetic_order": "none"}, "notes_on_the_results": {"notes": ["The remaining notes are on the crystal's structure and ground state.", "Learned potentials relaxed some other structures of this formula and put them higher, and DFT didn't calculate them, so one may still be lower."]}, "run_times": {"this_property": ["Our DFT code, r²SCAN+rVV10 single point with Bader charges (20 atoms, 72 k-points): 14 s on 16 vCPUs (Intel Xeon)."]}}